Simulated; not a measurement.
{"formula": "Ni2MnGa", "space_group": "Fm-3m", "property": "relaxed structure and ground state", "method": {"name": "rev-vdW-DF2", "program": "VASP 6.6.1", "in_general": "The crystal is relaxed with density functional theory in VASP, a plane-wave PAW code, using rev-vdW-DF2, a nonlocal van der Waals functional, with spin. DFT starts from a learned potential's guess (PET-MAD or PET-OMat) where that lies near the starting structure, and from the starting structure too where the guess goes far. A few collinear magnetic orders are tried wherever a moment survives, and the relaxation keeps the starting symmetry unless such an order lowers it. All this is at 0 K, for perfectly ordered crystals, without zero-point energy, spin–orbit coupling or a Hubbard U. VASP gives the energies, forces and stresses, and our own optimiser moves the atoms and the cell, with the stress corrected for the finite cutoff.", "caveats": ["This functional's exchange is a GGA's, which makes a magnetic insulator's gap far too narrow, or closes it. In our test rev-vdW-DF2 gave NiCl₂ 1.0 eV, where HSE06 gave 4.2."]}, "notes": ["This functional's exchange is a GGA's, which makes a magnetic insulator's gap far too narrow, or closes it. In our test rev-vdW-DF2 gave NiCl₂ 1.0 eV, where HSE06 gave 4.2."], "structure": {"cell": {"a": 5.766}, "sites": [["Ni", "8c", 0.25, 0.25, 0.25], ["Mn", "4a", 0, 0, 0], ["Ga", "4b", 0.5, 0.5, 0.5]], "relaxed_in": "rev-vdW-DF2", "starting_structure": "a calculated one from the Materials Project", "before_relaxation": {"space_group": "Fm-3m", "cell": {"a": 5.768}, "sites": [["Ni", "8c", 0.25, 0.25, 0.25], ["Mn", "4a", 0, 0, 0], ["Ga", "4b", 0.5, 0.5, 0.5]]}}, "values": {"volume_Å3_per_atom": 11.98, "density_g_per_cm3": 8.39, "formation_energy_eV_per_atom": -0.265, "band_gap_eV": 0.0, "magnetic_order": "ferromagnetic", "net_spin_moment_μB_per_formula_unit": 4.05, "largest_atomic_spin_moment_μB": 3.27}, "notes_on_the_results": {"notes": ["Relaxed Ni₂MnGa: space group Fm-3m, 4 atoms in the primitive cell, 11.98 Å³ per atom, 8.39 g/cm³", "Neighbours: Ni has 4 Ga at 2.50 Å, 4 Mn at 2.50 Å and 6 Ni at 2.88 Å. Mn has 8 Ni at 2.50 Å and 6 Ga at 2.88 Å. Ga has 8 Ni at 2.50 Å and 6 Mn at 2.88 Å.", "Formation energy: −0.265 eV per atom, from ferromagnetic fcc Ni (space group Fm-3m), antiferromagnetic γ-Mn (space group I4/mmm, not its usual form) and α-Ga (space group Cmce).", "Magnetism: ferromagnetic, with a net moment of 4.05 μB per formula unit (μ₀M = 0.984 T). The moments within atomic spheres, whose radii are about 0.4 of each atom's shortest bond and so grow with it, are Ni 0.36, Mn 3.27, Ga −0.03 μB.", "This is the lowest state found from six collinear starts. On the structure relaxed from parallel spins, rougher runs with fewer k-points give the states these energies in meV per Mn, by the share of Mn–Mn pairs that are opposed: parallel, 0; 1/4 at 4.07 Å and half at 5.76 Å, +42; 2/3 at 4.07 Å and 1/3 at 5.76 Å, +53; half at 4.07 Å and all at 5.76 Å, +60. With each relaxed and with the full k-points, the best other state of short period lies 64 meV per Mn higher. An order that turns over less often, as with two layers up and two down, or unevenly, as with one spin in four, lies closer to parallel spins, at +42 meV per Mn in the rougher runs, but isn't counted as the best other state. At least one more order whose period is longer than the shortest in its direction lies closer too, and isn't counted either. The list leaves out further states, from +79 up.", "Band gap (rev-vdW-DF2): none, so it is a metal. The density of states at the Fermi level, averaged over about 0.1 eV, is 0.64 per eV per atom. Its spin polarisation is 29%, in favour of the minority spin."]}, "run_times": {"this_calculation": ["VASP, rev-vdW-DF2 single point, 6 runs (spin-polarised): from 19 s (4 atoms, 5×5×5 k-mesh, light settings) to 5.1 min (8 atoms, 500 k-points) on 16 vCPUs (Intel Xeon), summing to 9.6 min.", "VASP, rev-vdW-DF2 single point, 2 runs (16 atoms, 128 k-points, spin-polarised, light settings): 2.1 to 3.4 min each on 32 vCPUs (Intel Xeon).", "The learned potential PET-OMat, finite-difference Hessian to precondition DFT's relaxation, 3 runs: from 11 s (4 atoms) to 12 s (8 atoms) on 4 vCPUs (AMD EPYC), summing to 34 s.", "VASP, rev-vdW-DF2 relaxation, 3 runs (spin-polarised, 3 steps): from 1.8 min (4 atoms, 432 k-points) to 9.7 min (8 atoms, 500 k-points) on 16 vCPUs, summing to 15 min.", "VASP, rev-vdW-DF2 single point with band energies (4 atoms, 13×13×13 k-mesh, bands at 96 k-points, spin-polarised): 97 s on 16 vCPUs (Intel Xeon).", "Together these used 10 vCPU-hours."]}}